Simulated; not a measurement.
{"formula": "Y4Ir3Ag", "space_group": "P4/mmm", "property": "magnetic moments under pressure", "method": {"name": "r²SCAN, from cells of slightly less and more volume with the shape and atoms relaxed, at 0 K", "program": "dft", "known_error": "In our tests of r²SCAN on three strongly magnetic metals, the net moment's fall with pressure was within 12% of the measured one in two of them, but three times too small in YFe₂, and in 29 crystals whose d ln m/d ln V was 1 or more, another meta-GGA found no magnetic order in half, and typically differed by a factor of two in the rest."}, "notes": ["The values leave out spin–orbit coupling."], "caution": "The crystal's structure or ground state is in some doubt; see the notes after the results.", "structure": {"cell": {"a": 4.901, "c": 6.909}, "sites": [["Y", "4i", 0, 0.5, 0.2415], ["Ir", "1a", 0, 0, 0], ["Ir", "1b", 0, 0, 0.5], ["Ir", "1c", 0.5, 0.5, 0], ["Ag", "1d", 0.5, 0.5, 0.5]], "relaxed_in": "r²SCAN", "starting_structure": "a calculated one from the Alexandria database"}, "values": {"log_moment_slope_with_log_volume": null, "hydrostatic_bulk_modulus_GPa": 119}, "ground_state": {"method": "r²SCAN", "program": "dft", "energy_above_hull_meV_per_atom": 26, "magnetic_order": "antiferromagnetic", "kind_of_order_is_decided_in_this_method": false}, "notes_on_the_results": {"notes": ["With 2% less and more volume (steps of 0.02 in ln V), and the shape and atoms relaxed, in the same magnetic order, the pressure changes by +2.49 and −2.28 GPa, which is a bulk modulus of 119 GPa. Each 1% of volume changes a by 0.33% and c by 0.34%.", "The moments are too weak for a slope, at 0.041 μB per atom. From the squeezed cell to the stretched one, the integral of the spin density's size is 0.038, 0.041 and 0.044 μB per atom.", "The remaining notes are on the crystal's structure and ground state.", "The crystal lies 26 meV per atom above another structure of this formula, one built by analogy with a form of Dy₄Ir₃Ag, in space group R-3m.", "The magnetic order is undecided, since the lowest states are too close to rank with confidence. DFT often gives a metal weak moments that the real one lacks, so this one's may not be real."]}, "run_times": {"this_property": ["r²SCAN relaxation in a fixed cell, 7 runs (16 atoms, 250 k-points, spin-polarised): from 25 s to 79 s (both of those: 2 steps) on 16 vCPUs, summing to 6.2 min."]}}